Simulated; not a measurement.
{"formula": "LaVO4", "space_group": "I4_1/amd", "property": "shifts of the vibrations at Γ with pressure", "method": {"name": "harmonic modes at Γ, from force constants by perturbation theory in r²SCAN, in cells with 2% less and more volume, with the shape and atoms relaxed", "program": "The DFT code, with our own scripts for the modes and their slopes", "known_error": "In our tests on 14 insulators without moments, half of 62 measured slopes, all under 10 cm⁻¹ per GPa, were met within 0.4, and nine in ten within 1.1."}, "notes": ["A Grüneisen parameter is −d ln ν/d ln V, and a slope is that times the frequency over the bulk modulus, both at zero pressure and 0 K.", "In our tests, two codes' Grüneisen parameters differed by up to 0.15 for lines above 170 cm⁻¹, and mostly by up to 0.4 for those from 90 to 150, and none under 90 was compared. For a line near 90 cm⁻¹ that pressure softens fast, they were −5.9 and −4.4.", "Polar modes are taken at their transverse frequencies.", "The remaining notes are on the crystal's structure and ground state.", "In our tests on thirteen oxides of pentavalent V, the gap in r²SCAN was from 13% narrower than the measured one to 30% wider, and more often wider."], "structure": {"origin_choice": 2, "cell": {"a": 7.468, "c": 6.542}, "sites": [["La", "4a", 0, 0.75, 0.125], ["V", "4b", 0, 0.25, 0.375], ["O", "16h", 0, 0.0731, 0.2087]], "relaxed_in": "r²SCAN", "starting_structure": "a calculated one from the Materials Project"}, "values": {"highest_mode_slope_cm-1_per_GPa": 6.1, "highest_mode_gruneisen_parameter": 0.76, "least_gruneisen_parameter_of_modes_from_50_cm-1": -10.1, "modes": [{"frequency_cm-1": 84, "symmetry": "B1u", "allowed_in": "neither Raman nor infrared", "gruneisen_parameter": -10.1, "slope_cm-1_per_GPa": -7.6, "kinetic_energy_and_motion": "O 100%; turns VO₄ groups"}, {"frequency_cm-1": 112, "symmetry": "Eg", "allowed_in": "Raman", "gruneisen_parameter": -0.1, "slope_cm-1_per_GPa": -0.1, "kinetic_energy_and_motion": "La 50%, O 25%, V 25%"}, {"frequency_cm-1": 228, "symmetry": "B1g", "allowed_in": "Raman", "gruneisen_parameter": 1.41, "slope_cm-1_per_GPa": 2.9, "kinetic_energy_and_motion": "O 52%, V 31%, La 16%; shifts VO₄ groups"}, {"frequency_cm-1": 267, "symmetry": "B2g", "allowed_in": "Raman", "gruneisen_parameter": -0.63, "slope_cm-1_per_GPa": -1.5, "kinetic_energy_and_motion": "O 100%; bends VO₄ groups"}, {"frequency_cm-1": 367, "symmetry": "Eg", "allowed_in": "Raman", "gruneisen_parameter": 0.07, "slope_cm-1_per_GPa": 0.2, "kinetic_energy_and_motion": "O 88%; bends VO₄ groups"}, {"frequency_cm-1": 375, "symmetry": "A1g", "allowed_in": "Raman", "gruneisen_parameter": 0.34, "slope_cm-1_per_GPa": 1.1, "kinetic_energy_and_motion": "O 100%; bends VO₄ groups"}, {"frequency_cm-1": 462, "symmetry": "B1g", "allowed_in": "Raman", "gruneisen_parameter": 0.52, "slope_cm-1_per_GPa": 2.2, "kinetic_energy_and_motion": "O 78%, V 22%; bends VO₄ groups"}, {"frequency_cm-1": 794, "symmetry": "B1g", "allowed_in": "Raman", "gruneisen_parameter": 0.74, "slope_cm-1_per_GPa": 5.3, "kinetic_energy_and_motion": "O 63%, V 37%; stretches V–O antisymmetrically"}, {"frequency_cm-1": 807, "symmetry": "Eg", "allowed_in": "Raman", "gruneisen_parameter": 0.67, "slope_cm-1_per_GPa": 4.9, "kinetic_energy_and_motion": "O 67%, V 33%; stretches V–O antisymmetrically"}, {"frequency_cm-1": 884, "symmetry": "A1g", "allowed_in": "Raman", "gruneisen_parameter": 0.76, "slope_cm-1_per_GPa": 6.1, "kinetic_energy_and_motion": "O 100%; stretches V–O symmetrically"}], "other_modes_as_cm-1_and_gruneisen_parameter": [[121, 0.9], [149, 1.0], [154, -2.0], [157, 2.0], [214, 1.66], [222, 2.56], [249, 1.69], [303, -0.44], [330, -0.12], [437, 0.56], [446, 0.48], [774, 0.76], [796, 0.74], [875, 0.79]], "bulk_modulus_GPa": 111, "percent_change_of_axes_for_1_percent_of_volume": {"a": 0.43, "c": 0.15}}, "measured": ["Measured on LaVO4 (I41/amd): bulk modulus 93 GPa (nanostructure, high-pressure XRD)."], "ground_state": {"method": "r²SCAN", "program": "dft", "energy_above_hull_meV_per_atom": 0, "magnetic_order": "none"}, "notes_on_the_results": {"notes": ["A separate calculation of its harmonic spectrum, by frozen waves, found no imaginary mode at its own wavevectors."]}, "run_times": {"this_property": ["r²SCAN relaxation in a fixed cell, 5 runs (12 atoms, 6×6×6 k-mesh): from 4 s (1 step) to 8 s (3 steps) on 16 vCPUs (AMD EPYC), summing to 30 s.", "r²SCAN DFPT Γ-point phonons with their ground state, 3 runs (12 atoms, 45 k-points): 76 to 99 s each on 16 vCPUs (AMD EPYC), summing to 4.3 min.", "Together these used 77 vCPU-minutes."]}}